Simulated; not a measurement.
{"material": "amorphous SiO₂/largely crystalline HfO₂ with an oxide layer of 75% Ge and 25% Ta", "family": "dipole layers between amorphous silica and largely crystalline hafnia", "design": {"dopant": "Ta", "codopant": "Ge", "share": 75}, "added_cations_1e14_per_cm2": {"Ge": 5.44, "Ta": 1.81}, "method": "Learned potentials made this structure. NEP89 quenched the two films, and PET-MAD relaxed them, and then, with every mass set to 25 u, melted the middle of the stack at 5000 K, held it at 3200 K for 4.5 ps, cooled it to 1400 K in 9 ps and then to 100 K, and relaxed it. r²SCAN at 500 eV (PAW, Γ point, dipole correction) then relaxed it for up to 12 steps, towards 0.12 eV/Å. Atoms tagged 0 stayed where the potentials put them, and those tagged 2 moved as one body. The undoped stacks' and crystalline oxides' values were calculated beforehand in the DFT code, with the same PAW files. A threshold shift is the vacuum step of a blank, which is the same stack with a layer of HfO₂, less this stack's.", "check_against_measurements": "This method missed its check: for six elements, differences between mean shifts were 0.32 V off, where 0.25 was allowed and predicting no change gives 0.44. That supports a large change's direction, and not its size. The other quantities are unchecked. No measured shift was compared for Ge.", "limits": "There is no silicon channel, gate metal or fixed charge, and the layer was put at the interface by hand. The potentials have no explicit long-range electrostatics. PET-MAD's energies favour large dipoles more than r²SCAN's do, so it probably exaggerates differences between layers. The slab's free faces can set its gap. The melt's height is fixed by an assumed volume for each oxide, which the added thickness mostly repeats.", "note": "This is one small glass. Its step scatters from glass to glass by 0.6 to 1.2 V, depending on the layer, so only the mean of many is a prediction. A state's shares are as the DFT code divides it among the atoms, and another division would give other shares.", "zero_of_the_shifts": "The blank only adds HfO₂ to HfO₂, which should shift nothing, yet its vacuum step lies 0.26 ± 0.05 V from that of the stack with no layer, for an unknown cause. So the zero of these shifts is unsure by about that much, and those from the blank were mostly more negative than the measured ones. This layer's mean shift is negative from the blank and positive from the stack with no layer, so the calculation doesn't show which way it moves a threshold.", "threshold_shift_of_all_cells_V": {"mean": -0.209, "standard_error": 0.072, "cells": 126, "mean_from_the_stack_with_no_layer": 0.06}, "r2SCAN": {"vacuum_step_hafnia_less_silica_eV": -1.124, "slab_gap_eV": 4.162, "highest_filled_state_shares": {"Si": 0.0, "O": 0.96, "Hf": 0.04, "Ta": 0.0, "Ge": 0.0}, "lowest_empty_state_shares": {"Si": 0.0, "O": 0.4, "Hf": 0.39, "Ta": 0.2, "Ge": 0.01}, "threshold_shift_V": -0.272, "largest_force_left_eV_per_angstrom": 0.077, "dopants": {"Ge": {"effective_coordination_number": 3.96, "oxygen_bond_angstrom": 1.754, "share_of_its_oxygens_on_Si": 0.27, "share_of_its_oxygens_on_Hf": 0.59}, "Ta": {"effective_coordination_number": 4.22, "oxygen_bond_angstrom": 1.882, "share_of_its_oxygens_on_Si": 0.22, "share_of_its_oxygens_on_Hf": 0.67}}, "Si_O_Si_bridges": 43, "oxygens_on_one_Si": 10, "O_O_bonds": 0}, "structure_from_the_learned_potentials": {"cell_angstrom": [10.5, 10.5, 29.0], "elements": "Si O O Si O O O O O O O O O O Si O O O O Si O Si O Si O O O Si O O Si O Si Si O O O O O Si O O Si Si Si Si Si O O O O O O Si Si O O O Si Si Si Si O O O O O O Si Si O O O O Hf O O Hf Hf O O Hf O O O O O Hf Hf O O Hf Hf O O Hf O O O O O Hf O O O Hf Hf Hf O O Hf O O O Hf O O O O O O O O Hf O Hf Hf Hf Hf O O O O O O O O Hf Hf Hf Hf O O O O O O O O O Ta O Ta O O Ge Ge O Ge O O O O O O Ge Ge Ge O", "tags": "1001111100110100100000001010110110011001000101000001100100111100111110012212212222211111122211212111212122211212122211221122112121112212122211111111111111111111111111111", "positions_angstrom": [[5.935, 5.404, 9.672], [6.033, 1.217, 6.194], [3.886, 8.082, 8.51], [3.854, 5.122, 11.966], [7.23, 9.532, 14.826], [0.387, 6.243, 11.802], [0.202, 0.574, 8.988], [6.536, 3.938, 10.024], [4.447, 2.524, 7.921], [1.002, 2.716, 5.158], [0.576, 1.622, 14.889], [8.142, 2.455, 11.579], [8.086, 0.843, 7.88], [1.668, 7.436, 9.724], [3.244, 1.565, 8.451], [6.092, 9.52, 7.727], [2.471, 5.1, 11.108], [9.304, 9.105, 7.929], [6.905, 5.936, 5.923], [1.547, 9.244, 5.761], [5.449, 5.414, 8.174], [9.769, 4.477, 8.39], [0.288, 3.91, 7.29], [2.596, 6.413, 5.884], [8.91, 7.899, 11.78], [10.462, 9.365, 5.482], [8.587, 0.065, 10.299], [6.982, 0.121, 6.897], [6.883, 4.234, 14.402], [4.851, 5.684, 10.821], [2.14, 1.703, 5.772], [8.164, 5.128, 11.668], [5.275, 8.874, 11.762], [4.805, 9.402, 8.698], [7.857, 9.764, 5.828], [8.983, 3.512, 9.411], [5.251, 7.447, 15.643], [8.753, 5.523, 7.7], [1.642, 5.239, 5.286], [7.058, 0.042, 13.611], [5.622, 3.816, 6.022], [9.032, 7.354, 5.866], [8.516, 5.862, 6.136], [8.982, 1.052, 11.548], [4.952, 2.414, 6.37], [1.161, 0.922, 10.272], [9.152, 8.893, 6.294], [4.192, 6.049, 5.865], [2.104, 0.169, 5.22], [2.278, 7.878, 5.179], [9.487, 4.816, 5.275], [2.418, 1.9, 9.825], [9.986, 7.312, 14.135], [5.515, 5.344, 6.538], [2.284, 7.912, 8.262], [5.346, 9.34, 10.213], [2.138, 6.531, 7.44], [2.01, 1.713, 7.409], [9.185, 0.015, 8.78], [10.295, 7.513, 12.578], [1.247, 6.003, 10.459], [8.0, 3.795, 10.695], [3.814, 0.082, 8.288], [1.738, 9.137, 7.365], [0.314, 5.225, 9.414], [0.09, 1.389, 11.427], [7.038, 6.615, 9.758], [5.909, 10.111, 12.569], [2.271, 9.484, 12.26], [0.465, 4.179, 5.7], [3.65, 2.209, 5.423], [3.701, 8.68, 12.18], [7.304, 10.171, 23.776], [2.057, 3.16, 23.793], [7.28, 8.464, 19.681], [2.057, 10.164, 23.781], [4.5, 6.657, 23.842], [2.464, 8.366, 19.664], [5.929, 3.16, 22.302], [9.744, 3.164, 23.839], [7.304, 3.167, 23.769], [0.684, 10.165, 22.31], [9.746, 6.667, 23.833], [3.471, 4.767, 18.368], [0.12, 1.174, 18.181], [3.788, 8.539, 17.968], [0.414, 2.988, 20.055], [2.957, 3.668, 16.735], [7.104, 4.755, 19.51], [2.056, 6.667, 23.792], [4.5, 3.155, 23.837], [0.686, 3.166, 22.318], [10.342, 6.522, 18.712], [7.813, 2.556, 19.278], [10.069, 4.915, 22.024], [0.521, 7.736, 15.762], [2.093, 8.412, 21.83], [0.729, 10.057, 20.097], [6.192, 10.192, 20.179], [2.149, 3.905, 14.891], [7.341, 8.414, 21.825], [7.34, 7.972, 16.044], [10.067, 8.416, 22.018], [9.731, 4.173, 14.469], [2.096, 4.917, 21.837], [8.599, 8.415, 23.407], [3.348, 1.407, 23.415], [4.022, 0.138, 17.71], [1.081, 6.682, 20.205], [7.342, 4.922, 21.82], [1.75, 1.433, 19.636], [4.5, 10.157, 23.84], [6.469, 8.039, 17.868], [9.746, 10.165, 23.832], [8.596, 1.415, 23.404], [7.34, 1.416, 21.818], [3.165, 10.364, 19.548], [6.5, 6.633, 20.204], [10.068, 1.418, 22.02], [4.813, 1.408, 22.018], [3.764, 6.702, 19.82], [0.796, 3.503, 17.028], [4.818, 4.911, 22.027], [3.348, 8.407, 23.415], [2.964, 3.012, 20.278], [4.691, 6.664, 17.753], [8.596, 4.915, 23.407], [10.132, 9.73, 18.187], [5.93, 10.161, 22.307], [9.104, 4.941, 19.044], [2.886, 1.915, 17.928], [8.235, 10.293, 18.768], [2.092, 1.42, 21.83], [4.816, 8.409, 22.024], [3.652, 5.666, 16.227], [7.306, 6.666, 23.786], [5.466, 3.705, 20.149], [0.687, 6.666, 22.315], [5.935, 6.661, 22.312], [3.352, 4.908, 23.42], [9.735, 3.006, 18.369], [3.326, 0.355, 15.873], [9.157, 7.998, 19.33], [6.146, 5.303, 17.938], [6.41, 1.489, 14.076], [4.467, 3.692, 12.592], [1.083, 8.254, 18.162], [0.754, 9.777, 16.075], [2.035, 10.169, 10.807], [3.907, 6.06, 13.285], [5.49, 3.087, 14.102], [9.198, 8.491, 16.745], [3.695, 4.624, 20.219], [4.59, 3.037, 15.671], [2.31, 0.074, 13.444], [7.614, 6.822, 11.396], [8.313, 4.512, 15.469], [0.918, 8.654, 12.479], [6.986, 0.992, 19.163], [5.787, 0.991, 17.899], [8.503, 0.316, 12.905], [0.401, 6.123, 16.868], [8.502, 3.388, 16.761], [8.025, 6.164, 15.819], [6.217, 7.592, 12.172], [1.767, 0.331, 15.096], [0.554, 3.332, 15.222], [3.789, 6.791, 14.859], [2.364, 7.756, 14.955]]}, "structure_after_r2SCAN": {"cell_angstrom": [10.5, 10.5, 29.0], "elements": "Si O O Si O O O O O O O O O O Si O O O O Si O Si O Si O O O Si O O Si O Si Si O O O O O Si O O Si Si Si Si Si O O O O O O Si Si O O O Si Si Si Si O O O O O O Si Si O O O O Hf O O Hf Hf O O Hf O O O O O Hf Hf O O Hf Hf O O Hf O O O O O Hf O O O Hf Hf Hf O O Hf O O O Hf O O O O O O O O Hf O Hf Hf Hf Hf O O O O O O O O Hf Hf Hf Hf O O O O O O O O O Ta O Ta O O Ge Ge O Ge O O O O O O Ge Ge Ge O", "tags": "1001111100110100100000001010110110011001000101000001100100111100111110012212212222211111122211212111212122211212122211221122112121112212122211111111111111111111111111111", "positions_angstrom": [[5.922, 5.438, 9.67], [6.033, 1.217, 6.194], [3.886, 8.082, 8.51], [3.783, 5.17, 11.894], [7.251, 9.694, 14.825], [0.379, 6.289, 11.792], [0.189, 0.614, 8.944], [6.528, 3.977, 10.033], [4.447, 2.524, 7.921], [1.002, 2.716, 5.158], [0.399, 1.863, 14.595], [8.142, 2.492, 11.558], [8.086, 0.843, 7.88], [1.638, 7.47, 9.711], [3.244, 1.565, 8.451], [6.092, 9.52, 7.727], [2.425, 5.115, 11.018], [9.304, 9.105, 7.929], [6.905, 5.936, 5.923], [1.547, 9.244, 5.761], [5.449, 5.414, 8.174], [9.769, 4.477, 8.39], [0.288, 3.91, 7.29], [2.596, 6.413, 5.884], [8.886, 7.944, 11.713], [10.462, 9.365, 5.482], [8.595, 0.084, 10.291], [6.982, 0.121, 6.897], [6.751, 4.326, 14.144], [4.814, 5.734, 10.785], [2.14, 1.703, 5.772], [8.166, 5.181, 11.632], [5.266, 8.926, 11.764], [4.805, 9.402, 8.698], [7.857, 9.764, 5.828], [8.978, 3.517, 9.406], [5.147, 7.654, 15.474], [8.753, 5.523, 7.7], [1.642, 5.239, 5.286], [7.045, 0.166, 13.584], [5.622, 3.816, 6.022], [9.032, 7.354, 5.866], [8.516, 5.862, 6.136], [8.986, 1.096, 11.521], [4.952, 2.414, 6.37], [1.152, 0.955, 10.223], [9.152, 8.893, 6.294], [4.192, 6.049, 5.865], [2.104, 0.169, 5.22], [2.278, 7.878, 5.179], [9.487, 4.816, 5.275], [2.414, 1.938, 9.812], [9.961, 7.418, 14.076], [5.515, 5.344, 6.538], [2.284, 7.912, 8.262], [5.345, 9.361, 10.21], [2.138, 6.531, 7.44], [2.01, 1.713, 7.409], [9.185, 0.021, 8.77], [10.269, 7.579, 12.518], [1.208, 6.042, 10.433], [7.998, 3.834, 10.684], [3.814, 0.082, 8.288], [1.738, 9.137, 7.365], [0.272, 5.268, 9.4], [0.091, 1.424, 11.382], [7.01, 6.661, 9.745], [5.923, 10.162, 12.547], [2.231, 9.556, 12.189], [0.465, 4.179, 5.7], [3.65, 2.209, 5.423], [3.687, 8.787, 12.192], [7.104, 10.54, 23.578], [1.856, 3.529, 23.596], [7.078, 8.832, 19.498], [1.856, 10.533, 23.584], [4.299, 7.026, 23.645], [2.262, 8.683, 19.477], [5.728, 3.529, 22.104], [9.543, 3.533, 23.642], [7.103, 3.536, 23.572], [0.483, 10.534, 22.112], [9.545, 7.036, 23.636], [3.493, 5.002, 18.163], [-0.068, 1.506, 17.989], [3.651, 8.843, 17.818], [0.222, 3.344, 19.839], [2.805, 3.956, 16.548], [6.944, 5.111, 19.324], [1.855, 7.036, 23.594], [4.299, 3.524, 23.64], [0.485, 3.535, 22.121], [10.08, 6.945, 18.47], [7.644, 2.889, 19.031], [9.868, 5.284, 21.826], [0.498, 7.953, 15.661], [1.892, 8.781, 21.632], [0.494, 10.422, 19.905], [6.021, 10.582, 19.958], [2.055, 4.118, 14.65], [7.14, 8.783, 21.627], [7.243, 8.089, 15.938], [9.866, 8.785, 21.82], [9.622, 4.381, 14.192], [1.895, 5.286, 21.639], [8.398, 8.784, 23.209], [3.148, 1.776, 23.217], [3.813, 0.443, 17.548], [0.813, 7.08, 19.991], [7.142, 5.291, 21.623], [1.559, 1.788, 19.446], [4.298, 10.526, 23.642], [6.31, 8.327, 17.698], [9.545, 10.534, 23.635], [8.395, 1.784, 23.206], [7.138, 1.784, 21.62], [2.941, 10.683, 19.365], [6.26, 6.987, 20.0], [9.867, 1.787, 21.822], [4.612, 1.777, 21.821], [3.503, 6.985, 19.612], [0.643, 3.744, 16.758], [4.617, 5.28, 21.829], [3.147, 8.776, 23.218], [2.767, 3.369, 20.093], [4.536, 6.958, 17.589], [8.395, 5.284, 23.209], [9.937, 10.07, 18.059], [5.729, 10.53, 22.11], [8.921, 5.304, 18.78], [2.708, 2.233, 17.769], [7.995, 10.625, 18.414], [1.892, 1.789, 21.632], [4.615, 8.778, 21.827], [3.454, 5.956, 16.072], [7.105, 7.035, 23.588], [5.324, 4.047, 19.968], [0.486, 7.034, 22.117], [5.734, 7.03, 22.115], [3.15, 5.277, 23.222], [9.575, 3.35, 18.133], [3.028, 0.599, 15.749], [8.97, 8.449, 19.294], [6.074, 5.668, 17.714], [6.338, 1.578, 14.04], [4.343, 3.726, 12.488], [0.938, 8.643, 17.953], [0.424, 10.021, 15.813], [2.027, 10.178, 10.703], [3.802, 6.15, 13.179], [5.362, 3.156, 14.0], [9.124, 8.402, 16.79], [3.546, 4.957, 20.028], [4.458, 3.261, 15.565], [2.182, 0.226, 13.291], [7.582, 6.863, 11.38], [8.185, 4.677, 15.164], [0.875, 8.726, 12.372], [6.789, 1.344, 18.875], [5.567, 1.339, 17.642], [8.5, 0.391, 12.891], [0.463, 6.364, 16.805], [8.356, 3.615, 16.502], [7.85, 6.326, 15.438], [6.185, 7.626, 12.171], [1.52, 0.544, 14.888], [0.45, 3.56, 14.958], [3.688, 7.017, 14.68], [2.303, 8.043, 14.761]]}, "run_times": ["melt and quench of 2 cells with the learned potential PET-MAD, 64 runs (169 atoms): 2,138 to 6,758 s each on 4 vCPUs (AMD EPYC, Intel Xeon).", "r²SCAN relaxation, 127 runs (169 atoms): 109 to 902 s each on 16 vCPUs (AMD EPYC, Intel Xeon).", "HSE06 single point, 4 runs (169 atoms): 449 to 876 s each on 16 vCPUs (AMD EPYC, Intel Xeon)."]}